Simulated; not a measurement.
{"formula": "C24H34N2O2Si2", "space_group": "P-1", "property": "effective masses", "method": {"name": "r²SCAN+rVV10 without spin–orbit coupling or phonons, as the bare bands' conductivity masses, averaged over each edge's carriers at 300 K", "program": "The DFT code and BoltzTraP2 26.3.1"}, "notes": ["A carrier's mass is the harmonic mean over directions.", "The distance to the next band is the least at one k-point, among the states within 0.1 eV of the edge.", "A density-of-states mass gives the effective density of states at 300 K, and can lie under the conductivity mass where a band isn't parabolic.", "Values are capped at 50 mₑ. A heavier mass is only rough, and the interpolation's noise can make it far too light.", "Coordinates of k are in the reciprocal axes of the conventional cell.", "The remaining notes are on the crystal's structure and ground state.", "In a crystal of molecules, the gap in r²SCAN+rVV10 was typically 35 to 45% narrower than by G₀W₀ in our tests."], "structure": {"cell": {"a": 6.204, "b": 9.199, "c": 10.544, "alpha": 87.51, "beta": 73.05, "gamma": 82.98}, "sites": [["N", "2i", 0.1983, 0.1046, 0.1152], ["H", "2i", 0.0519, 0.8606, 0.0611], ["H", "2i", 0.024, 0.3784, 0.5541], ["H", "2i", 0.097, 0.2847, 0.8549], ["H", "2i", 0.1345, 0.9467, 0.3424], ["H", "2i", 0.1724, 0.6081, 0.2294], ["H", "2i", 0.1783, 0.4492, -0.0063], ["H", "2i", 0.1876, 0.2227, 0.5961], ["H", "2i", 0.1864, 0.7281, 0.7035], ["H", "2i", 0.2306, 0.0405, 0.7435], ["H", "2i", 0.246, 0.3992, 0.6251], ["H", "2i", 0.2602, 0.6736, 0.535], ["H", "2i", 0.3002, 0.9702, 0.8853], ["H", "2i", 0.3033, 0.8497, 0.5744], ["H", "2i", 0.3429, 0.025, 0.3915], ["H", "2i", 0.4216, 0.8466, 0.1414], ["H", "2i", 0.4547, 0.5715, 0.1299], ["H", "2i", 0.485, 0.7782, 0.2866], ["Si", "2i", 0.4, 0.3376, 0.3884], ["C", "2i", 0.1119, 0.1836, 0.9119], ["C", "2i", 0.1703, 0.2181, 0.0351], ["C", "2i", 0.1945, 0.3345, 0.5565], ["C", "2i", 0.2024, 0.36, 0.061], ["C", "2i", 0.2629, 0.1269, 0.2224], ["C", "2i", 0.272, 0.3825, 0.1716], ["C", "2i", 0.2899, 0.0701, 0.8261], ["C", "2i", 0.2961, 0.9932, 0.305], ["C", "2i", 0.3045, 0.2646, 0.2547], ["C", "2i", 0.3102, 0.7349, 0.6062], ["C", "2i", 0.3229, 0.5271, 0.2102], ["C", "2i", 0.4767, 0.8767, 0.2253], ["O", "2i", 0.3968, 0.5084, 0.3264]], "relaxed_in": "r²SCAN+rVV10", "starting_structure": "a measured one from the Crystallography Open Database"}, "values": {"electron_mass_mₑ": 4.6, "electron_masses_by_direction_mₑ": {"at 7° from b": 2.2, "at 14° from a": 6.9, "at 2° from the normal to the ab plane": 22}, "electron_density_of_states_mass_mₑ": 4.3, "effective_density_of_conduction_states_at_300_K_per_cm3": 2.3e+20, "conduction_bottom_at": "zone-boundary point k = (0, 0, 0.5)", "distance_to_the_next_conduction_band_eV": 0.2, "hole_mass_mₑ": 42, "hole_masses_by_direction_mₑ": {"at 2° from a": 17, "at 8° from the normal to the ac plane": "over 50", "at 7° from the normal to the ab plane": "over 50"}, "hole_density_of_states_mass_mₑ": 12, "effective_density_of_valence_states_at_300_K_per_cm3": 1.1e+21, "valence_top_at": "zone-boundary point k = (0, 0, 0.5)", "distance_to_the_next_valence_band_eV": 0.1}, "ground_state": {"method": "r²SCAN+rVV10", "program": "dft", "energy_above_hull_meV_per_atom": 180, "magnetic_order": "none"}, "notes_on_the_results": {"notes": ["Holes, whose edge lies at the zone-boundary point k = (0, 0, 0.5): 16.9 mₑ at 2° from a, 110 at 8° from the normal to the ac plane and 300 at 7° from the normal to the ab plane, with a harmonic mean of 41.7. Their density-of-states mass, with all bands and valleys, is 12.2 mₑ. At the edge's own wavevector, the next band lies 0.18 eV lower. Among the states within 0.1 eV of the edge, that vertical distance falls to about 0.10 eV."], "on_the_method": {"known_error": "We have no test on crystals of molecules or on bands as narrow as its electrons' and holes', whose masses depend strongly on the functional, and whose real carriers often hop as small polarons."}}, "run_times": {"this_property": ["r²SCAN+rVV10 single point with band energies, 5 runs (64 atoms, 20 k-points): from 10 s (bands at 33 k-points) to 77 s (bands at 320 k-points) on 16 vCPUs (AMD EPYC), summing to 3.1 min.", "BoltzTraP2, band interpolation and Boltzmann transport (64 atoms, 9 bands, 345 irreducible k-points): 7 s on 4 vCPUs (AMD EPYC).", "Together these used 50 vCPU-minutes."]}}